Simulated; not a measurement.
{"formula": "Mn2Ge", "space_group": "P-62m", "property": "phonon-limited electrical resistivity", "method": {"name": "Harmonic phonons and their coupling to each spin's electrons by linear response in PBEsol, without spin–orbit coupling, and then the Boltzmann equation with the spins held in the ground state's order, whose result our own script scales to the converged plasma energies", "program": "dft", "known_error": "It leaves out magnons and disorder of the spins, and in our tests it gave 0.24 to 0.79 times the measured resistivities of seven magnets that are ordered at 300 K, and Fe's current a polarisation of 21%, against 77% measured in a film (arXiv:2412.20531)."}, "notes": ["The mesh of phonons stands for a supercell 13 Å wide.", "The resistivity that is given without an axis is the inverse of the conductivity's mean over directions, any mean free path is a mean too, and each plasma energy a root mean square.", "Magnons and disorder of the spins are left out. They add to the resistivity and mix the two spins' currents, the more so the nearer the ordering temperature is, which isn't calculated here.", "A magnet's phonons are interpolated plainly, with no correction from the mesh for the Fermi surface, which can put λ a fifth or more off.", "These numbers are for spins that are held in order, which can itself make directions differ. If the real crystal orders only below 300 K, or not at all, then at 300 K its current isn't polarised, and any disordered moments may scatter more than the phonons do.", "It's in PBEsol since we don't run r²SCAN's linear response on magnets.", "The remaining notes are on the crystal's structure and ground state.", "r²SCAN can give a metal moments that are too large, or that the real one lacks, and can choose the wrong order.", "r²SCAN's large moments on Mn made several metals' volumes over 5% too large in our tests."], "caution": "Some of these results are doubtful; see the notes after them.", "structure": {"cell": {"a": 6.586, "c": 3.379}, "sites": [["Mn", "3f", 0.3984, 0, 0], ["Mn", "3g", 0.7377, 0, 0.5], ["Ge", "1a", 0, 0, 0], ["Ge", "2d", "1/3", "2/3", 0.5]], "relaxed_in": "r²SCAN", "starting_structure": "a calculated one from the Open Quantum Materials Database"}, "values": {"resistivity_300K_microohm_cm": 38, "resistivity_by_axis_300K_microohm_cm": {"a": 54, "c": 24}, "current_weighted_mean_free_path_300K_nm": 5.1, "currents_spin_polarisation_towards_the_majority_percent": 53, "largest_size_of_that_polarisation_along_any_direction_percent": 62, "carriers_by_spin": {"majority": {"plasma_energy_eV": 2.7, "states_at_fermi_level_per_eV_per_atom": 0.31, "electron_phonon_coupling_lambda": 0.3, "transport_electron_phonon_coupling": 0.33}, "minority": {"plasma_energy_eV": 1.4, "states_at_fermi_level_per_eV_per_atom": 0.23, "electron_phonon_coupling_lambda": 0.29, "transport_electron_phonon_coupling": 0.29}}}, "ground_state": {"method": "r²SCAN", "program": "dft", "energy_above_hull_meV_per_atom": 4, "magnetic_order": "ferromagnetic"}, "notes_on_the_results": {"notes": ["The values aren't for the structure given, but for the one to which it relaxes again in PBEsol, where its volume is 6.1% smaller. The moments within its atoms' spheres are 16% below the ground state's, and its net moment is 5.56 μB per formula unit, against the ground state's 6.26.", "The current is shared between the spins by Ziman's formula, as if only phonons scattered, and no collision flipped a spin. Its polarisation is then +53% in the mean over directions, and runs from +45% to +62% with the direction.", "Any mean free path isn't scaled to the converged plasma energies, and its convergence wasn't checked. With an eighth of the points on the mesh for the Fermi surface, the resistivity differs by up to 2%. For any spin that carries much of the current, the full mesh's density of states is within 3% of the converged one. The phonons' own mesh wasn't refined."]}, "run_times": {"this_property": ["PBEsol single point, 2 runs (9 atoms, spin-polarised): 13 s (112 k-points) and 47 s (960 k-points) on 4 vCPUs (Intel Xeon).", "PBEsol relaxation (9 atoms, 396 k-points, spin-polarised, 6 steps): 63 s on 4 vCPUs (Intel Xeon).", "PBEsol DFPT electron–phonon coupling with its ground state and Boltzmann resistivity (9 atoms, 432 k-points, 16-point q-mesh, 5,488-point fine k- and q-mesh, spin-polarised): 46 min on 60 vCPUs (Intel Xeon).", "Together these used 46 vCPU-hours."]}}